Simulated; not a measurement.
{"formula": "C16H17N", "space_group": "P2_1", "property": "band gap under pressure", "method": {"name": "r²SCAN+rVV10, from cells of slightly less and more volume with the shape and atoms relaxed, at 0 K", "program": "dft", "known_error": "In our tests of r²SCAN on nine mostly stiff crystals without moments, the gap's dE/d ln V was on average 1.0 eV from the measured one and its dE/dP 7 meV per GPa, though a soft crystal's error per GPa can be many times that."}, "notes": ["Its molecules, chains or layers are only weakly bound to one another, so the modulus, and any slope per GPa, is rough.", "The remaining notes are on the crystal's structure and ground state.", "In a crystal of molecules, the gap in r²SCAN+rVV10 was typically 35 to 45% narrower than by G₀W₀ in our tests."], "structure": {"cell": {"a": 7.633, "b": 8.63, "c": 9.474, "beta": 98.39}, "sites": [["C", "2a", 0.004, 0, 0.3395], ["C", "2a", 0.034, 0.8185, 0.6941], ["C", "2a", 0.1172, 0.2577, 0.3863], ["C", "2a", 0.1389, 0.0978, 0.4027], ["C", "2a", 0.1463, 0.5609, 0.7421], ["C", "2a", 0.1656, 0.7202, 0.76], ["C", "2a", 0.1899, 0.1858, 0.9157], ["C", "2a", 0.2451, 0.1041, 0.0407], ["C", "2a", 0.2832, 0.1734, 0.8003], ["C", "2a", 0.2814, 0.6374, 0.2854], ["C", "2a", 0.3065, 0.03, 0.4749], ["C", "2a", 0.3953, 0.0108, 0.0497], ["C", "2a", 0.4334, 0.0802, 0.8088], ["C", "2a", 0.4643, 0.5626, 0.3154], ["C", "2a", 0.4781, 0.0652, 0.4231], ["C", "2a", 0.489, 0.9995, 0.9351], ["H", "2a", 0.0193, 0.8756, 0.3529], ["H", "2a", 0.0495, 0.9428, 0.706], ["H", "2a", 0.0733, 0.259, 0.9079], ["H", "2a", 0.1714, 0.1127, 0.1297], ["H", "2a", 0.2207, 0.3336, 0.4371], ["H", "2a", 0.2103, 0.622, 0.3767], ["H", "2a", 0.2032, 0.5853, 0.1918], ["H", "2a", 0.2486, 0.484, 0.793], ["H", "2a", 0.2389, 0.2345, 0.7016], ["H", "2a", 0.282, 0.7675, 0.825], ["H", "2a", 0.2964, 0.9134, 0.517], ["H", "2a", 0.2942, 0.7613, 0.2661], ["H", "2a", 0.3957, 0.4244, 0.0573], ["H", "2a", 0.4386, 0.9447, 0.1459], ["H", "2a", 0.4253, 0.472, 0.5714], ["H", "2a", 0.4462, 0.4372, 0.3319], ["H", "2a", 0.4784, 0.1463, 0.3355], ["N", "2a", 0.4383, 0.1315, 0.5555]], "relaxed_in": "r²SCAN+rVV10", "starting_structure": "a measured one from the Crystallography Open Database"}, "values": {"gap_slope_with_pressure_meV_per_GPa": -133, "gap_slope_with_log_volume_eV": 1.31, "least_direct_gap_slope_with_log_volume_eV": 1.31, "hydrostatic_bulk_modulus_GPa": 9.8}, "ground_state": {"method": "r²SCAN+rVV10", "program": "dft", "energy_above_hull_meV_per_atom": 169, "band_gap_eV": 4.11, "magnetic_order": "none"}, "notes_on_the_results": {"notes": ["With 2% less and more volume (steps of 0.02 in ln V), and the shape and atoms relaxed, the pressure changes by +0.21 and −0.18 GPa, which is a bulk modulus of 9.8 GPa. Each 1% of volume changes a by 0.34%, b by 0.47% and c by 0.20%, and the angles too.", "The r²SCAN+rVV10 gap changes by −26 meV when squeezed and by +26 meV when stretched, so dE/d ln V is 1.31 eV and dE/dP is −133.4 meV per GPa.", "The gap stays direct, so the least direct gap has nearly the same slope.", "The remaining notes are on the crystal's structure and ground state.", "Its volume ends 6% smaller than in the measured structure from which it began. The calculation leaves out thermal and zero-point expansion."]}, "run_times": {"this_property": ["r²SCAN+rVV10 relaxation in a fixed cell, 9 runs (68 atoms, 60 k-points): from 34 s (1 step) to 2.4 min (9 steps) on 16 vCPUs (Intel Xeon), summing to 14 min.", "r²SCAN+rVV10 single point with band energies, 3 runs (68 atoms, 3×3×3 k-mesh, bands at 49 k-points): 36 to 41 s each on 16 vCPUs (Intel Xeon), summing to 1.9 min.", "Together these used 4.4 vCPU-hours."]}}